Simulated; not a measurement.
{"formula": "BaSiTe3", "space_group": "P-1", "property": "phonon spectrum", "method": {"name": "harmonic phonons by finite displacements in r²SCAN+rVV10", "program": "Our DFT code for the forces and phonopy 4.13 for the interpolation, with our own scripts for the force constants and sums", "known_error": "In our tests of r²SCAN, 11 of 136 crystals with a measured structure had an imaginary mode, and in 7 crystals whose lowest mode was at 20i to 73i cm⁻¹, VASP's lay within 9 cm⁻¹ of it."}, "notes": ["The force constants are from frozen waves at 8 distinct wavevectors, on a superlattice that is at least 11 Å across.", "The LO–TO splitting is from Born charges and ε∞ found by perturbation theory in our DFT code with r²SCAN.", "The optical frequencies at Γ are without the shift of the longitudinal modes.", "The zone's boundary is listed only where a wave doubles the cell.", "The dispersion's lines are in the reciprocal axes of the conventional cell, and run from Γ up to the wave that doubles the primitive cell. A point with * is interpolated, which is least sure for the lowest branches, and can make a real mode imaginary. At ζ = 0 the longitudinal modes have their shift for that direction.", "A negative frequency is an imaginary one.", "Wavevectors q are in the reciprocal axes of the conventional cell.", "The values leave out spin–orbit coupling.", "The remaining notes are on the crystal's structure and ground state.", "Without spin–orbit coupling, a narrow gap in r²SCAN+rVV10 of a compound of Sb, Te, Hg or Tl can be too wide as well as too narrow.", "With spin–orbit coupling a gap in r²SCAN+rVV10 is usually too narrow, so it needn't be nearer the real one than the gap without."], "caution": "Some of these results are doubtful; see the notes after them.", "structure": {"cell": {"a": 5.687, "b": 7.865, "c": 8.111, "alpha": 79.79, "beta": 86.97, "gamma": 88.45}, "sites": [["Ba", "2i", 0.2344, 0.1646, 0.182], ["Si", "2i", 0.0003, 0.3271, 0.6556], ["Te", "2i", 0.2243, 0.608, 0.615], ["Te", "2i", 0.2399, 0.7026, 0.0779], ["Te", "2i", 0.2644, 0.0784, 0.6337]], "relaxed_in": "r²SCAN+rVV10", "starting_structure": "a calculated one from the Alexandria database"}, "values": {"has_imaginary_modes": true, "most_imaginary_frequency_cm-1": -17, "most_imaginary_at": "q = (0, 0, 1/2)", "highest_frequency_cm-1": 400, "optical_frequencies_at_gamma_cm-1": [18, 27, 40, 49, 57, 57, 62, 68, 70, 72, 74, 78, 80, 90, 96, 96, 102, 102, 116, 155, 162, 290, 336, 355, 377, 385, 385], "highest_longitudinal_frequency_at_gamma_cm-1": 400, "frequencies_at_zone_boundary_cm-1": {"q = (0, 0, 1/2)": [-17, 15, 20, 31, 36, 41, 48, 53, 62, 63, 68, 68, 75, 77, 82, 84, 90, 94, 97, 106, 108, 118, 155, 161, 288, 346, 352, 382, 383, 390], "q = (0, 1/2, 1/2)": [-15, 17, 25, 39, 45, 46, 47, 58, 60, 65, 66, 72, 74, 80, 84, 88, 89, 96, 96, 105, 109, 118, 153, 159, 288, 340, 353, 367, 386, 393], "q = (1/2, 0, 0)": [-14, 17, 29, 33, 35, 39, 48, 51, 54, 61, 65, 67, 68, 72, 75, 83, 87, 94, 100, 106, 113, 113, 156, 161, 290, 341, 360, 381, 384, 386], "q = (1/2, 0, 1/2)": [-8, 5, 25, 25, 35, 35, 50, 51, 55, 63, 65, 67, 72, 76, 86, 87, 89, 92, 103, 105, 105, 116, 156, 160, 289, 343, 353, 379, 384, 389], "q = (1/2, 1/2, 1/2)": [12, 16, 27, 29, 41, 42, 45, 47, 54, 66, 66, 72, 77, 83, 84, 87, 92, 95, 98, 105, 106, 122, 151, 160, 286, 336, 349, 374, 385, 389], "q = (1/2, 1/2, 0)": [21, 23, 28, 35, 36, 38, 54, 54, 58, 62, 62, 67, 67, 78, 79, 83, 85, 100, 101, 102, 108, 119, 154, 160, 288, 337, 356, 378, 379, 390], "q = (0, 1/2, 0)": [23, 26, 27, 33, 42, 42, 49, 53, 58, 61, 67, 72, 76, 81, 82, 86, 87, 93, 94, 105, 107, 115, 155, 160, 290, 341, 358, 378, 380, 385]}, "dispersion_cm-1": {"(ζ, 0, 0)": {"ζ = 0": [0, 0, 0, 18, 27, 40, 49, 57, 58, 63, 68, 70, 72, 74, 78, 82, 90, 97, 99, 102, 113, 116, 155, 162, 290, 336, 356, 377, 385, 392], "ζ = 1/4*": [11, 18, 21, 23, 37, 38, 47, 54, 56, 59, 61, 67, 71, 74, 78, 82, 91, 95, 102, 105, 108, 117, 156, 162, 290, 339, 358, 380, 383, 389], "ζ = 1/2": [-14, 17, 29, 33, 35, 39, 48, 51, 54, 61, 65, 67, 68, 72, 75, 83, 87, 94, 100, 106, 113, 113, 156, 161, 290, 341, 360, 381, 384, 386]}, "(0, ζ, 0)": {"ζ = 0": [0, 0, 0, 27, 34, 40, 49, 57, 58, 67, 68, 70, 72, 75, 78, 83, 90, 97, 99, 102, 102, 116, 155, 162, 290, 346, 358, 377, 385, 390], "ζ = 1/4*": [14, 17, 23, 30, 37, 45, 46, 55, 60, 64, 68, 69, 74, 77, 80, 85, 88, 94, 99, 103, 104, 116, 155, 161, 290, 344, 358, 377, 383, 388], "ζ = 1/2": [23, 26, 27, 33, 42, 42, 49, 53, 58, 61, 67, 72, 76, 81, 82, 86, 87, 93, 94, 105, 107, 115, 155, 160, 290, 341, 358, 378, 380, 385]}, "(0, 0, ζ)": {"ζ = 0": [0, 0, 0, 19, 27, 40, 49, 57, 58, 63, 68, 70, 72, 76, 78, 90, 91, 97, 101, 102, 102, 116, 155, 162, 290, 347, 357, 377, 385, 392], "ζ = 1/4*": [5, 14, 16, 21, 33, 40, 49, 53, 57, 64, 68, 72, 75, 75, 81, 85, 91, 95, 100, 103, 106, 116, 155, 161, 289, 347, 354, 378, 385, 390], "ζ = 1/2": [-17, 15, 20, 31, 36, 41, 48, 53, 62, 63, 68, 68, 75, 77, 82, 84, 90, 94, 97, 106, 108, 118, 155, 161, 288, 346, 352, 382, 383, 390]}}, "density_of_states": {"bin_width_cm-1": 20, "percent_of_modes": [5, 11, 13, 17, 15, 11, 0, 4, 2, 0, 0, 0, 0, 0, 3, 0, 1, 5, 3, 7], "percent_imaginary": 1.4}, "mean_frequency_cm-1": null, "zero_point_energy_meV_per_atom": null, "vibrational_entropy_J_per_K_mol_atoms": null, "isochoric_heat_capacity_J_per_K_mol_atoms": null}, "ground_state": {"method": "r²SCAN+rVV10", "program": "our DFT code", "energy_above_hull_meV_per_atom": 65, "magnetic_order": "none"}, "notes_on_the_results": {"notes": ["There are imaginary modes at 4 of the 8 wavevectors that were calculated. The lowest calculated mode is 17i cm⁻¹ at q = (0, 0, 1/2). It has 81% of its kinetic energy on Te and 18% on Ba. Te moves furthest. So the crystal would probably distort at 0 K, unless zero-point motion prevents it. Heat can make such a structure stable, which harmonic phonons can't show.", "The sums over the modes don't count as values, since they need every mode to be real. With every imaginary mode, which is 1.4% of all, taken as a real one of the same size, the sums over the zone give a mean frequency of 130 cm⁻¹, a zero-point energy of 24.1 meV per atom, and at 298 K an entropy of 47.3 and a heat capacity of 23.6 J/(K·mol of atoms). The lowest gap in the spectrum runs from 122 to 151 cm⁻¹."]}, "run_times": {"this_property": ["Our DFT code, r²SCAN+rVV10 single point, 145 runs: from 7 s (10 atoms, 64 k-points) to 31 s (20 atoms, 32 k-points) on 16 vCPUs, summing to 40 min.", "Our DFT code, r²SCAN DFPT permittivity and Born charges with their ground state (10 atoms, 64 k-points, further k-points of its own for the field's response): 1.9 min on 16 vCPUs (AMD EPYC).", "phonopy, phonon spectrum and thermal properties from given force constants (10 atoms): 3 s on 4 vCPUs (AMD EPYC).", "phonopy, phonon density of states from given force constants (10 atoms): 3 s on 4 vCPUs (AMD EPYC).", "phonopy, phonon dispersion from given force constants (10 atoms): 2 s on 4 vCPUs (AMD EPYC).", "Together these used 11 vCPU-hours."]}}